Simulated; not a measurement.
{"series": "Zn adatoms on faces of Pd", "what_changes": "the face", "about": "These values are gathered from the members' own records, and the series may have further members that aren't given here. A pair of members is compared in the methods that have both. The methods disagree on it if two put it in opposite orders, each by more than any stated margin, and it's otherwise too close to tell if one is within that margin. Signs are counted likewise. A percentage is null where the mean size is within the margin. Agreement between methods doesn't show that they're right.", "quantities": [{"quantity": "barrier for hopping, in the easiest direction, in eV", "methods_and_checks": ["Plane-wave PAW in the DFT code. Sites and paths were searched on a learned potential that was corrected to each member's first method, and were converged in every semilocal one, while any hybrid's values are single points. A barrier for hopping is the highest saddle on the lowest route that was found from the adatom's lowest site to a copy of it, less that site's energy. On flat faces, mostly of metals, r²SCAN+rVV10's barriers have a median error of 26% against 87 measurements, which misses our mark of 20%."], "members": [{"member": "Pd(100)", "note": "Its own record lists a doubt.", "PBEsol": 0.78, "r²SCAN+rVV10": 0.774, "RPBE": 0.611}, {"member": "Pd(111)", "note": "Its own record lists a doubt.", "PBEsol": 0.129, "r²SCAN+rVV10": 0.131, "RPBE": 0.107}], "agreement": {"margin": 0.02, "all methods": {"on_each_member's_sign": {"agree": 2, "disagree": 0}, "on_each_pair's_order": {"agree": 1, "disagree": 0}}, "r²SCAN+rVV10 against PBEsol": {"on_each_member's_sign": {"agree": 2, "disagree": 0}, "on_each_pair's_order": {"agree": 1, "disagree": 0}, "mean_difference": -0.002, "mean_absolute_difference_as_percent_of_the_mean_size": 0.9, "mean_absolute_difference_in_changes_between_members_as_percent_of_their_mean_size": 1.2}, "RPBE against PBEsol": {"on_each_member's_sign": {"agree": 2, "disagree": 0}, "on_each_pair's_order": {"agree": 1, "disagree": 0}, "mean_difference": -0.0955, "mean_absolute_difference_as_percent_of_the_mean_size": 21.0, "mean_absolute_difference_in_changes_between_members_as_percent_of_their_mean_size": 22.6}}}, {"quantity": "adsorption energy, in eV", "methods_and_checks": ["Plane-wave PAW in the DFT code. Sites and paths were searched on a learned potential that was corrected to each member's first method, and were converged in every semilocal one, while any hybrid's values are single points. An adsorption energy is from the clean slab and the free atom, and is negative where the atom binds. Against 26 measured adsorption energies of metal atoms, nearly all on metals, r²SCAN+rVV10's median error is 26% (0.53 eV; always guessing the measured median gives 15%), and it binds too strongly in 21. That misses our mark of 10%."], "members": [{"member": "Pd(100)", "note": "Its own record lists a doubt.", "PBEsol": -2.718, "r²SCAN+rVV10": -2.789, "RPBE": -1.797}, {"member": "Pd(111)", "note": "Its own record lists a doubt.", "PBEsol": -2.216, "r²SCAN+rVV10": -2.293, "RPBE": -1.41}], "agreement": {"margin": 0.02, "all methods": {"on_each_member's_sign": {"agree": 2, "disagree": 0}, "on_each_pair's_order": {"agree": 1, "disagree": 0}}, "r²SCAN+rVV10 against PBEsol": {"on_each_member's_sign": {"agree": 2, "disagree": 0}, "on_each_pair's_order": {"agree": 1, "disagree": 0}, "mean_difference": -0.074, "mean_absolute_difference_as_percent_of_the_mean_size": 3.0, "mean_absolute_difference_in_changes_between_members_as_percent_of_their_mean_size": 1.2}, "RPBE against PBEsol": {"on_each_member's_sign": {"agree": 2, "disagree": 0}, "on_each_pair's_order": {"agree": 1, "disagree": 0}, "mean_difference": 0.864, "mean_absolute_difference_as_percent_of_the_mean_size": 35.0, "mean_absolute_difference_in_changes_between_members_as_percent_of_their_mean_size": 22.9}}}]}